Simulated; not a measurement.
{"material": "amorphous In₅₅Ga₄₅ oxide", "family": "amorphous oxide semiconductors", "design": {"base": "Ga", "second": "In", "second_percent": 55, "third": null, "third_percent": 0, "fourth": null, "fourth_percent": 0}, "nominal_atomic_percent": {"Ga": 18.0, "In": 22.0, "O": 60.0}, "method": "One cell of this glass, which learned potentials quenched from the melt and DFT then relaxed. One cell's values scatter about the glass's. Springs kept the hot anions from pairing. So fast a quench leaves more disorder than a real glass has, and the composition may really crystallise or unmix. VASP then calculated the cells in r²SCAN+rVV10 at one k-point, without spin. A cell counts as relaxed if no force is over 0.15 eV/Å. A learned potential proposes how the ions follow a strain or a field, and directions in which it slides are pinned. That can leave one cell's modulus a fifth too high. The moduli are Voigt's averages, an upper bound. Neighbours are counted within 1.32 times the cation's usual distance to its three nearest anions, and their means are over the cations. The mean bond length averages each kind of bond's median. The formation energy is from the elements' crystals and molecules, whose runs had their own cutoff and k-meshes, with no correction. The electrons' responses are plain r²SCAN's. ε∞ is from our DFT code, by perturbation theory on a 3×3×3 mesh, with the cells as VASP had relaxed them. The ions' part of κ is VASP's, with Born charges from a finite field at one k-point. The spectrum is VASP's, of independent electrons on a 3×3×3 mesh, with the empty bands raised by HSE06's shift. Tauc's line is fitted where α is 30,000 to 200,000 per cm, and no gap is given where it ends well below the cells' lowest transitions. The index is at 633 nm, from our DFT code's ε∞, with that spectrum's dispersion.", "check_against_measurements": {"summary": "Against measurements on dense films and bulk glasses of oxides and oxynitrides, this method's mean error, and its root-mean-square error in a change, were: density 1% low and 5% (45 cases); Young's modulus 18% low and 21% (29 cases); index 1% high and 3% (34 cases); dielectric constant κ 3% low and 37% (76 cases); Tauc gap 13% low and 23% (31 cases, and 1 with no value). Over amorphous materials of all sorts, they were 1% high and 2% for 50 bond lengths, and 1% high and 13% for 53 coordination numbers. No formation energy or thermal conductivity was compared. Those cases had ε∞ from VASP's finite field at one k-point, so the index and κ with our DFT code's ε∞ haven't been compared with measurements.", "properties": {"density": {"bar": "met", "least_change_taken_as_resolved": "12%"}, "Young's modulus": {"bar": "missed, with an error in a change of 21% (23% among films), against a bar of 11% and 64% for predicting no change", "least_change_taken_as_resolved": "26%"}, "refractive index": {"bar": "missed, with an error in a change of 4.1% among films, against a bar of 3.5% and 19% for predicting no change", "least_change_taken_as_resolved": "7%"}, "dielectric constant κ": {"bar": "missed, with an error in a change of 37% (45% among films), against a bar of 15% and 90% for predicting no change", "least_change_taken_as_resolved": "57%"}, "mean bond length": {"bar": "missed, with an error in a change of 2.7% among films, against a bar of 2% and 22% for predicting no change", "least_change_taken_as_resolved": "4%"}, "mean coordination number": {"bar": "missed, with an error in a change of 13% (15% among films), against a bar of 10% and 69% for predicting no change", "least_change_taken_as_resolved": "17%"}}}, "atoms_in_the_cell": {"Ga": 18, "In": 22, "O": 60}, "density_g_per_cm3": 6.291, "youngs_modulus_gpa": 123.43, "mean_coordination": 5.2, "mean_bond_length_angstrom": 2.058, "formation_energy_ev_per_atom": -1.893, "static_dielectric_constant": 13.412, "refractive_index": 2.082, "bulk_modulus_gpa": 112.339, "shear_modulus_gpa": 46.865, "electronic_dielectric_constant": 4.137, "hse06_gap_between_levels_at_gamma_ev": 2.585, "failures": [], "structure_from_the_learned_potential": {"cubic_cell_side_angstrom": 10.794, "positions_angstrom": {"Ga": [[1.324, 1.489, 7.789], [10.347, 7.476, 10.241], [6.923, 1.874, 10.186], [9.971, 2.1, 10.098], [2.718, 6.764, 3.654], [10.591, 7.676, 4.025], [5.015, 5.207, 10.535], [7.472, 9.516, 1.195], [8.369, 9.824, 9.223], [3.608, 0.399, 5.877], [6.086, 4.643, 2.761], [8.572, 7.447, 7.483], [4.9, 10.554, 10.75], [2.179, 9.245, 9.14], [8.428, 6.501, 2.185], [2.166, 1.616, 0.224], [4.857, 5.942, 5.484], [3.288, 8.328, 6.468]], "In": [[2.348, 7.299, 0.765], [8.261, 2.301, 2.53], [1.377, 4.745, 5.364], [9.285, 2.045, 6.492], [2.852, 5.953, 8.533], [5.585, 8.238, 3.337], [6.426, 4.714, 7.868], [8.302, 5.033, 10.434], [5.467, 7.946, 9.061], [4.214, 2.338, 8.163], [2.332, 9.716, 3.378], [8.361, 10.486, 4.312], [6.184, 2.754, 5.198], [8.56, 5.151, 5.35], [5.158, 1.106, 2.596], [10.628, 10.105, 1.274], [3.111, 3.942, 2.627], [0.426, 4.602, 0.808], [6.354, 10.214, 6.576], [0.63, 1.61, 4.133], [10.507, 5.022, 7.947], [0.196, 9.656, 6.597]], "O": [[2.112, 9.579, 5.504], [4.924, 3.122, 3.367], [1.366, 10.47, 8.148], [3.894, 6.706, 10.231], [7.308, 7.919, 2.081], [7.273, 6.248, 6.694], [3.796, 0.296, 4.04], [1.246, 6.826, 4.777], [0.336, 0.947, 6.071], [6.435, 6.103, 9.678], [3.333, 5.201, 4.47], [4.439, 4.296, 8.994], [4.023, 7.647, 4.893], [2.078, 7.889, 7.854], [5.407, 1.117, 9.484], [5.644, 9.973, 1.787], [9.931, 9.15, 4.874], [9.203, 8.975, 10.783], [6.702, 9.241, 4.754], [1.929, 5.779, 2.136], [9.383, 1.661, 4.184], [7.181, 3.547, 9.492], [1.098, 8.737, 10.602], [1.15, 0.399, 2.584], [7.132, 8.752, 7.979], [3.444, 8.098, 2.455], [6.651, 9.598, 10.298], [8.469, 0.881, 9.782], [2.76, 1.863, 6.625], [9.791, 6.289, 0.905], [8.696, 10.571, 2.142], [7.51, 3.922, 3.857], [2.027, 3.287, 0.963], [4.464, 6.865, 7.327], [5.303, 1.339, 6.501], [4.719, 4.843, 1.459], [1.708, 4.725, 7.41], [9.321, 6.364, 3.748], [7.7, 3.427, 6.6], [8.244, 0.241, 6.447], [0.657, 8.471, 2.531], [10.107, 4.075, 9.766], [3.912, 9.296, 9.807], [0.454, 0.894, 10.79], [9.66, 8.963, 8.097], [5.127, 4.281, 6.283], [9.621, 2.977, 1.085], [9.9, 6.526, 6.536], [6.82, 1.195, 3.891], [10.272, 3.962, 5.983], [9.169, 6.516, 9.09], [1.116, 6.154, 10.088], [6.646, 1.973, 1.197], [4.327, 9.792, 6.951], [2.47, 1.976, 9.236], [7.433, 5.111, 1.518], [1.443, 3.405, 3.8], [3.646, 0.767, 0.97], [10.454, 2.12, 8.266], [5.894, 6.148, 3.89]]}}, "structure_relaxed_by_dft": {"cubic_cell_side_angstrom": 10.776, "positions_angstrom": {"Ga": [[1.316, 1.501, 7.769], [10.327, 7.48, 10.191], [6.898, 1.876, 10.168], [9.95, 2.1, 10.089], [2.726, 6.756, 3.646], [10.582, 7.648, 4.043], [5.01, 5.206, 10.525], [7.477, 9.497, 1.18], [8.355, 9.814, 9.197], [3.582, 0.393, 5.87], [6.074, 4.633, 2.764], [8.546, 7.435, 7.455], [4.898, 10.537, 10.734], [2.17, 9.239, 9.129], [8.426, 6.486, 2.183], [2.164, 1.611, 0.222], [4.871, 5.943, 5.489], [3.271, 8.313, 6.453]], "In": [[2.345, 7.281, 0.756], [8.253, 2.281, 2.53], [1.395, 4.72, 5.356], [9.264, 2.039, 6.477], [2.842, 5.934, 8.523], [5.58, 8.237, 3.332], [6.413, 4.713, 7.855], [8.282, 5.045, 10.408], [5.454, 7.942, 9.039], [4.203, 2.354, 8.13], [2.34, 9.698, 3.359], [8.347, 10.461, 4.313], [6.171, 2.746, 5.191], [8.546, 5.134, 5.334], [5.15, 1.101, 2.594], [10.615, 10.092, 1.276], [3.105, 3.936, 2.619], [0.422, 4.604, 0.808], [6.332, 10.205, 6.57], [0.635, 1.604, 4.132], [10.486, 4.987, 7.929], [0.19, 9.634, 6.596]], "O": [[2.105, 9.583, 5.491], [4.913, 3.11, 3.367], [1.359, 10.463, 8.132], [3.893, 6.706, 10.213], [7.319, 7.917, 2.105], [7.236, 6.238, 6.658], [3.815, 0.27, 4.033], [1.268, 6.815, 4.799], [0.326, 0.934, 6.064], [6.43, 6.108, 9.66], [3.345, 5.189, 4.466], [4.427, 4.295, 8.986], [4.027, 7.657, 4.873], [2.06, 7.872, 7.841], [5.384, 1.121, 9.454], [5.648, 9.952, 1.786], [9.884, 9.107, 4.898], [9.173, 8.969, 0.002], [6.69, 9.218, 4.763], [1.909, 5.77, 2.132], [9.369, 1.648, 4.189], [7.168, 3.549, 9.474], [1.089, 8.729, 10.598], [1.158, 0.407, 2.573], [7.123, 8.729, 7.948], [3.452, 8.082, 2.428], [6.631, 9.582, 10.263], [8.449, 0.883, 9.76], [2.742, 1.888, 6.584], [9.779, 6.289, 0.89], [8.689, 10.577, 2.14], [7.506, 3.906, 3.849], [2.027, 3.292, 0.946], [4.453, 6.845, 7.306], [5.288, 1.336, 6.496], [4.694, 4.863, 1.473], [1.708, 4.698, 7.401], [9.335, 6.315, 3.736], [7.689, 3.427, 6.595], [8.237, 0.223, 6.467], [0.651, 8.463, 2.545], [10.084, 4.077, 9.762], [3.901, 9.283, 9.793], [0.454, 0.878, 10.758], [9.671, 8.931, 8.117], [5.109, 4.256, 6.282], [9.616, 2.96, 1.098], [9.878, 6.508, 6.513], [6.808, 1.181, 3.898], [10.265, 3.945, 5.96], [9.139, 6.501, 9.056], [1.117, 6.144, 10.05], [6.627, 1.974, 1.202], [4.312, 9.772, 6.965], [2.474, 1.977, 9.212], [7.412, 5.104, 1.507], [1.437, 3.399, 3.776], [3.636, 0.758, 0.982], [10.43, 2.146, 8.25], [5.906, 6.145, 3.891]]}}, "run_times": ["r²SCAN response to a field in our DFT code, 4 runs (100 atoms): 26 to 33 s each on one H100."]}